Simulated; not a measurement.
{"step": "Zn(Me-amd)(C2H5)* → Zn(Me-amd)* + C2H5*", "abbreviations": {"Me-amd": "N,N'-dimethylacetamidinate, C4H9N2"}, "face": "Ni(111)", "about": "Part of a network of reactions for the thermal atomic layer deposition of Ni on itself. The slab was cut from the crystal at rev-vdW-DF2's lattice (a = 3.497 Å), and is 6.1 Å thick, with its lowest 50% of atoms held. It's a magnet in rev-vdW-DF2, with up to 0.7 μB on an atom, and the learned potentials that proposed its structures take no spin. In rev-vdW-DF2's tests of this slab with Cl, CO and an adatom, a finer k-mesh than the energies' moved an energy of adsorption by up to 0.01 eV (0.8%), a wider cell (where the site was the same) by 0.007 eV (0.4%), and more held layers by 0.01 eV (0.6%), where the percentages are of those energies' mean size. r²SCAN+rVV10 makes the clean slab a stronger magnet than rev-vdW-DF2 does (0.81 μB an atom against 0.65), and can stand apart on it: counted from CH₄ and H₂, it puts a C atom 0.48 eV higher, against at most 0.13 on the pure metals without spin.", "method": "Plane-wave PAW DFT in our DFT code. rev-vdW-DF2 made the structures and vibrations, from starts that learned potentials proposed, and r²SCAN+rVV10, optB88-vdW and RPBE are single points on those structures. optB88-vdW is close kin to rev-vdW-DF2, so their agreement shows little, and RPBE has no dispersion, so it binds large fragments too weakly. A star marks what is adsorbed. Each fragment is alone in its cell on a clean face, where a film that grows is crowded and rough. Energies are electronic, with no zero-point energy unless they say so. The slab is Ni64, with its lowest 32 atoms held, in a cell of 0.85 nm² by 25 Å, with a dipole correction. Its k-mesh is 2×2 shifted for structures and 3×3 shifted for energies, which are extrapolated from a Gaussian smearing of 0.2 eV. Each energy had a search for lower electronic states. rev-vdW-DF2's also tested for a magnet, and the other methods have spin only where it found one. Wavenumbers are with the slab held still, so by the reduced mass the stretch of a bond to one of its atoms is too low, by up to about half where that atom is much the lighter. Reactants and products are each at their lowest found, and apart, from runs that aren't among those timed here. Free molecules and solids were relaxed in rev-vdW-DF2 too, in cells and meshes of their own, and each method has one cutoff for them and the slab. Atoms count as bonded within 1.22 times the sum of their covalent radii plus 0.1 Å, and hollows of different stacking aren't told apart.", "search": "The learned potential PET-MAD began 18 scans and 40 guesses with the bonds half made, and refined the lowest, which it also tried at 24 other places. Another learned potential climbed from 32 copies of the lowest tops. DFT tried 2 of the lowest paths, and a lower one may exist. Moves between sites and conformers are taken to be faster than the step. One calculator jumped between all these structures, which is the likely cause of any warning on its trajectory's energy.", "known_errors": ["Against 15 barriers of small molecules on Ru, Rh, Ir and NiAl, derived from measurements (three are those of functionals that match molecular beams, one of them RPBE), the mean absolute error was 0.41 eV (46% of the mean size) in rev-vdW-DF2, 0.50 (55%) in r²SCAN+rVV10, 0.35 (39%) in optB88-vdW and 0.16 (18%) in RPBE. On average rev-vdW-DF2 put the 7 from the gas 0.56 eV (77%) too low, the 5 splittings on the surface 0.29 eV (31%) too low and the 3 recombinations 0.28 eV (22%) too high. In rev-vdW-DF2, 29 differences between them of over 0.2 eV (0.87 on average) were 58% off, and 86% had the right sign. So rev-vdW-DF2 missed our pass mark (0.2 eV and 25%, with differences under 50% off and 85% right in sign). RPBE met it. Trends between faces are barely tested. No measured case had a halogen, a precursor or a large ligand, or was on Mo or a silicide.", "In all 26 whole reactions that were checked against tabulated enthalpies (of metal halides, carbonyls and RuO₄), all four methods put the way from the gaseous precursor to the film too far uphill, by a mean 1.6 to 1.9 eV a molecule (47% to 57% of the mean size). Their spread doesn't show this error, and how it's shared among the steps is unknown.", "A random 162 steps were searched again on PET-MAD alone, about three times as hard and from another seed. In rev-vdW-DF2 its top was over 0.1 eV lower (about 14% of a typical barrier) in 24, and that much higher in 11. Only 10 of the lower ones were converged saddles that lead to the products, and those were at most 0.5 eV lower.", "As a test of the program alone, VASP made r²SCAN+rVV10 single points on the same structures for 1099 steps of smaller fragments without spin. Its barriers differed from our DFT code's by a mean 0.004 eV (0.6% of their mean size), and by at most 0.03."], "outcome": "On the lowest proposed path DFT couldn't converge this step's saddle, so the barrier is only an estimate, which may be too high or too low. The top is no stationary point: DFT relaxed it with its reacting coordinates held where PET-MAD's path was highest, and with springs on any other bond within the adsorbate that was about to part. ", "reaction_energy_eV": {"rev-vdW-DF2": 0.11, "r²SCAN+rVV10": 0.13, "optB88-vdW": 0.16, "RPBE": -0.26, "range": "0.42 eV, 255% of their mean size (0.05 eV without RPBE)", "signs": "differ, but only by RPBE's"}, "in_rev-vdW-DF2": {"apart": {"Zn(Me-amd)(C2H5)*": "Zn to 3 Ni; N to 1 Ni; C to 1 Ni; N to 2 Ni", "Zn(Me-amd)*": "Zn to 3 Ni; N to 1 Ni", "C2H5*": "C to 3 Ni"}, "at_the_top": {"bonds_to_the_slab_Å": {"Zn1–Ni(s)": [2.32, 2.32, 2.55, 2.7], "C2–Ni(s)": [2.0], "N13–Ni(s)": [2.06], "N19–Ni(s)": [1.94]}, "own_bonds_Å": {"C2–C5": 1.53, "Zn1–N13": 2.13, "C9–N13": 1.47, "N13–C14": 1.38, "C14–C15": 1.51, "C14–N19": 1.32, "N19–C20": 1.47}, "bader_charge_e": -0.18, "bader_charges_e": {"Zn1": 0.54, "C2": -0.17, "C5": 0.02, "C9": 0.3, "N13": -1.08, "C14": 0.97, "C15": 0.01, "N19": -1.1, "C20": 0.31}, "work_function_eV": {"clean": 5.33, "with_it": 3.34}, "d_band_centre_of_the_bonded_atoms_when_clean_eV": -1.46, "moment_of_the_cell_μB": {"clean": 41.45, "with_it": 40.3}, "largest_move_of_a_slab_atom_Å": 0.39, "wavenumbers_cm-1": "98i 59 74 80 93 98 102 121 126 149 194 194 205 219 225 229 238 263 322 360 391 415 515 532 536 603 792 845 921 938 979 998 1012 1067 1085 1094 1112 1116 1124 1169 1297 1342 1350 1369 1380 1392 1407 1412 1415 1423 1426 1429 1440 1451 1519 2808 2836 2864 2882 2891 2923 2941 2945 2956 2960 2972 2976 2999 3074", "structure_Å": "Zn1 0.00 0.00 1.82; C2 2.15 1.58 2.30; H3 1.24 1.60 2.94; H4 2.42 2.65 2.24; C5 3.25 0.77 2.98; H6 3.37 1.08 4.04; H7 4.22 0.91 2.47; H8 3.05 -0.31 2.97; C9 -2.77 -0.34 2.96; H10 -3.75 -0.85 2.93; H11 -2.88 0.62 2.43; H12 -2.51 -0.12 4.01; N13 -1.75 -1.14 2.27; C14 -1.37 -2.32 2.85; C15 -1.73 -2.56 4.30; H16 -2.81 -2.45 4.43; H17 -1.25 -1.82 4.96; H18 -1.45 -3.56 4.63; N19 -0.69 -3.20 2.15; C20 -0.02 -4.30 2.87; H21 0.54 -3.92 3.74; H22 -0.72 -5.08 3.19; H23 0.72 -4.76 2.19; Ni(s) -1.88 -1.07 0.21; Ni(s) 0.66 -1.12 -0.09; Ni(s) -0.67 1.14 -0.09; Ni(s) 1.81 1.08 0.39; Ni(s) -0.63 -3.23 0.21"}}, "notes": ["No barrier was sought between the gas and its adsorbed state."], "run_times": ["a search for a fragment's poses with the learned potential PET-MAD (87 atoms): 1,459 s on 16 vCPUs (AMD EPYC).", "a search for a step's saddles with the learned potential PET-MAD (87 atoms): 2,779 s on 16 vCPUs (Intel Xeon).", "rev-vdW-DF2 search for a saddle and its ends in our DFT code, with the learned potential PET-MAD choosing the steps (87 atoms): 2,311 s on 16 vCPUs (AMD EPYC).", "rev-vdW-DF2 relaxation of a slab in our DFT code (64 atoms): 78 s on 16 vCPUs (AMD EPYC).", "rev-vdW-DF2 single point on a slab in our DFT code, with a search for lower electronic states, 3 runs (64 to 87 atoms): 123 to 654 s each on 16 vCPUs (AMD EPYC, Intel Xeon).", "r²SCAN+rVV10 single point on a slab in our DFT code, with a search for lower electronic states, 2 runs (64 to 87 atoms): 725 to 859 s each on 16 vCPUs (AMD EPYC).", "optB88-vdW single point on a slab in our DFT code, with a search for lower electronic states, 2 runs (64 to 87 atoms): 181 to 463 s each on 16 vCPUs (AMD EPYC, Intel Xeon).", "RPBE single point on a slab in our DFT code, with a search for lower electronic states, 2 runs (64 to 87 atoms): 174 to 187 s each on 16 vCPUs (AMD EPYC, Intel Xeon).", "searches for saddles and their ends with a learned potential, and not DFT (87 atoms): 38 s on one shared H100.", "rev-vdW-DF2 force constants of an adsorbate by finite differences in our DFT code, 4 runs (87 atoms): 838 to 1,541 s each on 16 vCPUs (AMD EPYC, Intel Xeon)."]}